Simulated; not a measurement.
{"formula": "Ga3BN4", "space_group": "Cm", "property": "refractive index and optical absorption", "method": {"name": "r²SCAN by independent particles, moved to HSE06's gap, without excitons, local fields, phonons or spin–orbit coupling", "program": "dft", "known_error": "In our tests on 54 crystals with direct gaps over 1.2 eV, it missed the refractive index measured below the gap by 3% on average, while Abbe numbers were about a quarter too high, and absorption near the edge was often only half the measured."}, "notes": ["The onsets share the error of HSE06's gap. In our tests on 150 semiconductors to which it gave 1 to 4 eV, HSE06 missed the measured gap by 0.3 eV on average, and was up to about 1 eV too narrow in ionic ones.", "The remaining notes are on the crystal's structure and ground state.", "The gap in r²SCAN is typically 20 to 30% too narrow, by our tests."], "caution": "The crystal's structure or ground state is in some doubt; see the notes after the results.", "structure": {"cell": {"a": 11.122, "b": 3.045, "c": 5.264, "beta": 117}, "sites": [["Ga", "2a", 0, 0, 0], ["Ga", "2a", 0.2404, 0, 0.5795], ["Ga", "2a", 0.4822, 0, 0.4809], ["B", "2a", 0.7351, 0, 0.0501], ["N", "2a", 0.0517, 0, 0.3894], ["N", "2a", 0.2871, 0, 0.256], ["N", "2a", 0.5748, 0, 0.8993], ["N", "2a", 0.8011, 0, 0.8373]], "relaxed_in": "r²SCAN", "starting_structure": "an ordered model of a disordered alloy, made by putting other elements into a structure from the Materials Project or the Crystallography Open Database and relaxing it with the learned potential PET-OMat"}, "values": {"refractive_index_at_long_wavelengths": 2.23, "electronic_permittivity": 4.96, "refractive_index_at_589_nm": 2.28, "refractive_index_at_589_nm_by_polarisation": {"at 26° from a": 2.27, "along b": 2.27, "at 53° from c": 2.31}, "birefringence_at_long_wavelengths": 0.038, "birefringence_at_589_nm": 0.042, "abbe_number": 30, "onset_of_direct_absorption_at_1_per_μm_eV": 3.72, "onset_above_band_gap_eV": 0.08, "onset_of_direct_absorption_at_10_per_μm_eV": 4.79, "direct_absorption_at_589_nm_per_μm": 0, "efficiency_of_an_ideal_solar_cell_0.5_μm_thick_by_direct_absorption_percent": 0.5}, "ground_state": {"method": "r²SCAN", "program": "dft", "energy_above_hull_meV_per_atom": 271, "magnetic_order": "none"}, "notes_on_the_results": {"notes": ["Every transition is moved up by 0.87 eV, which makes the least direct gap 3.64 eV, as in HSE06. That is also its band gap.", "The transition across r²SCAN's least direct gap, at Γ, is allowed: its Kane energy 2|p|²/m is 2.95 eV, as a mean over polarisations.", "Some polarisation reaches 1 per μm at 3.65 eV, and at 3.97 eV all of them do, a spread of 0.32 eV. The first polarisation lies along b and the last at 4° from a, 90° apart.", "Up to 11 eV, the mean ε₂, smoothed, has a peak of 7.5 at 8.6 eV.", "The remaining notes are on the crystal's structure and ground state.", "Another structure of this formula, one from the Materials Project in space group P-43m, lies 45 meV per atom below the crystal."]}, "run_times": {"this_property": ["HSE06 single point with band energies (8 atoms, 135 k-points, bands at 1 k-point): 14 s on 16 vCPUs (AMD EPYC).", "r²SCAN single point with independent-particle optics, 2 runs (8 atoms, 243 k-points): 9 s (1 k-point for the optics, 13 empty bands) and 1.8 min (21 empty bands) on 4 vCPUs (AMD EPYC).", "Together these used 12 vCPU-minutes."]}}